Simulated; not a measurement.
{"property": "hyperfine couplings of a paramagnetic defect, as ESR and ENDOR would see them", "host": "diamond", "formula": "C", "defect": "Be on a site of C next to O on a site of C", "symbol": "Be_C–O_C", "charge": 1, "spin_S": "1/2", "method": "Every coupling is calculated by DFT, and not measured, in the plane-wave PAW program VASP 6.6.1 (a patched build), with the tensors as in Szász, Hornos, Marsman and Gali (Phys. Rev. B 88, 075202). Each is under its method's name: the screened hybrid HSE06; DD-PBE0, an unscreened hybrid with a share of 1/ε∞ = 0.173 of exact exchange (with ε∞ from r²SCAN in our DFT code); the meta-GGA r²SCAN; or the GGA PBEsol. With less exact exchange a trapped carrier tends to spread further. The cell has 216 sites, on r²SCAN's lattice from our DFT code, with the Γ point alone, a cutoff of 400 eV and the PAW files Be_sv, C and O. The starting structure and the spin came from an earlier search over sites, shapes and spins, in r²SCAN and HSE06 in our DFT code. HSE06 relaxed it at that spin, aiming at forces under 0.05 eV/Å. Each method was then made self-consistent at that one structure and spin, from HSE06's orbitals. The contact term includes VASP's perturbative term for the core's polarisation at C and O, which VASP finds with a GGA's potential in every method. The calculation is scalar-relativistic, with no spin–orbit coupling, and so has no g shift and no orbital term. It has no vibrations either. Nuclear spins, moments and abundances are from EasySpin's table, after Stone (IAEA INDC(NDS)-0658 and 0650).", "lab_check": "For nuclei other than transition-metal guests' own, the method passed its check against 73 measured couplings of 45 centres: HSE06's median error in a coupling's size was 7%, with 65 within 30%. DD-PBE0's was 7%, r²SCAN's 10% and PBEsol's 19%. HSE06's median error in 16 measured quadrupole couplings' sizes was 8%, and 58 of 71 centres had the point group of their source's model. Signs weren't checked, and many of the measured values were read from abstracts or from others' tables. Another 8 measured centres have no finished calculation.", "known_error": "In tests in HSE06 on a few centres, the largest coupling of the atom with the most spin changed by up to 7% in a cell twice as large (5 centres, in SiC, AlN, Si₃N₄ and HfO₂), by up to 3% with a higher cutoff and finer grids (9 centres), and by under 1% when relaxed further (10). In the first two of those tests, weaker couplings changed by up to 11% and 6%. All of those were at the Γ point. For five more centres in smaller cells of InGaZnO₄, In₂O₃ and ZnO, three of them at a mean-value point, the higher cutoff and finer grids changed none by over 4%. In narrower gaps the spin reaches further, and the errors are larger: for Se⁺ in Si, in PBEsol, 512 sites on a mesh changed the nearest Si's coupling by about 20%, and a weaker one by over a factor of two. Each PAW file was tested on a few small radicals or free ions, against all-electron X2C in PySCF in the same functional, with the coupling's operator by our own code. Each isotope below has VASP's error in a for the worst test with s-like spin, and for the worst with pure p or d spin, whose a comes from polarisation alone, where there was such a test. Those errors are percentages of the all-electron HSE06 value, and a positive one lies on the side away from zero. With p or d spin, much of r²SCAN's and PBEsol's difference from HSE06 in a is this error in the core's treatment, so b and the atoms' spins compare the functionals more fairly. The field gradients weren't tested in that way. Quadrupole couplings of B, Zn, Ga, Ge and In may be somewhat off. Searching 61 defects again, with three times the random moves, found a lower state at 7 of their 183 stable charges (4%).", "definitions": "Couplings are for H = S·A·I, with the state's whole spin S, and include the sign of the isotope's magnetic moment. The isotropic part a is the contact term. The axial part b is half of the dipolar principal value of largest size, so an axial tensor has a + 2b along its axis and a − b across it. At g = 2, 28.0 MHz splits a line by 1 mT. Vzz is the electric field gradient's principal value of largest size, and η is |Vxx − Vyy|/|Vzz|. In the methods other than HSE06, b and Vzz are from the principal values whose axes lie nearest to HSE06's. An atom's spin is the net spin, in electrons, of all the space that is nearer to it than to any other atom, so a vacancy's is shared among its neighbours. The parts by angular momentum are those within its PAW sphere, which misses much of a diffuse orbital and can take in some of a neighbour's. Places are in Å from the defect's middle. They and the axes are in the Cartesian frame of the primitive cell below. A small v is a vacancy.", "notes": ["The quadrupole coupling of Be may be somewhat too large, through its PAW file.", "In r²SCAN the a of Be is a little rough. "], "structure_in_HSE06": {"in_words": "One O lies on a 4-fold site of C, with 3 C at 1.59 to 1.61 Å and 1 Be at 1.64 Å. One Be lies on a 4-fold site of C, with 3 C at 1.63 to 1.75 Å and 1 O at 1.64 Å. Those two atoms are 1.64 Å apart.", "atoms_as_element_x_y_z_spin": ["O -0.46 0.46 -0.50 0.01", "Be 0.46 -0.46 0.50 0.11", "C -1.34 -0.53 -1.37 0.00", "C 0.54 1.34 -1.37 0.00", "C -1.35 1.35 0.51 0.00", "C 1.47 0.46 1.40 0.06", "C -0.46 -1.47 1.40 0.06", "C 1.47 -1.47 -0.50 0.32"]}, "spin_on_all_atoms_by_element": {"HSE06": {"Be": 0.11, "C": 0.88, "O": 0.01}, "DD-PBE0": {"Be": 0.11, "C": 0.88, "O": 0.01}, "r²SCAN": {"Be": 0.09, "C": 0.9, "O": 0.01}, "PBEsol": {"Be": 0.1, "C": 0.9, "O": 0.01}}, "isotopes": {"⁹Be": {"I": "3/2", "γ/2π_MHz/T": -5.983, "Q_barn": 0.0529, "natural_abundance_percent": 100.0, "tests_on_radicals": {"with s-like spin": {"all_electron_a_in_HSE06_MHz": -180, "VASP's_error_percent": {"HSE06": 0, "r²SCAN": -8, "PBEsol": 1}}, "VASP's_error_in_b_in_HSE06_percent": -4}}, "¹⁷O": {"I": "5/2", "γ/2π_MHz/T": -5.774, "Q_barn": -0.0256, "natural_abundance_percent": 0.038, "tests_on_radicals": {"with s-like spin": {"all_electron_a_in_HSE06_MHz": -275, "VASP's_error_percent": {"HSE06": 3, "r²SCAN": 15, "PBEsol": 6}}, "with pure p spin": {"all_electron_a_in_HSE06_MHz": -58.8, "VASP's_error_percent": {"HSE06": 5, "r²SCAN": 69, "PBEsol": 19}}, "VASP's_error_in_b_in_HSE06_percent": 2}}, "¹³C": {"I": "1/2", "γ/2π_MHz/T": 10.708, "natural_abundance_percent": 1.07, "tests_on_radicals": {"with s-like spin": {"all_electron_a_in_HSE06_MHz": 288, "VASP's_error_percent": {"HSE06": 1, "r²SCAN": 9, "PBEsol": 5}}, "with pure p spin": {"all_electron_a_in_HSE06_MHz": 83.2, "VASP's_error_percent": {"HSE06": 5, "r²SCAN": 40, "PBEsol": 19}}, "VASP's_error_in_b_in_HSE06_percent": 3}}}, "about_the_shells": "No symmetry was imposed on the runs. The approximate point group has those of the crystal's operations that keep the nearby atoms within 0.07 Å (0.2 Å in a flexible network, if its bonds match), and the main spins and their couplings within 15%, in HSE06 or on a mesh if one was run. Spins and tensors are averaged over it, since the supercell and its k-point often have less symmetry than the defect. Where they split like nuclei by more than that, the group found is too low. A shell is the nuclei of one element that lie about as far from the defect's middle and whose principal values match within about 5% of the largest, by symmetry or by chance. Its values are their mean, and its place, neighbours and axis are those of one of them. Only the defect's own atoms, those with the most spin and the most strongly coupled are given, and none that lies nearly as close to the defect's image in the next cell. The values are for one frozen structure, whose spin can be gathered on fewer atoms than ESR finds. A real centre that hops or tunnels between like distortions shows their average, and one on another of the host's sites may differ.", "approximate_point_group": "Cs", "shells": [{"nucleus": "⁹Be", "count": 1, "role": "the defect's own", "place_Å": "0.46 -0.46 0.50", "from_the_nearest_atom_with_the_most_spin_Å": 1.75, "neighbours": "3 C at 1.63 to 1.75 Å and 1 O at 1.64 Å", "spin_on_each_atom": {"HSE06": 0.114, "DD-PBE0": 0.11, "r²SCAN": 0.093, "PBEsol": 0.097}, "spin_in_its_sphere_in_HSE06": {"s": -0.001, "p": 0.097}, "isotropic_a_MHz": {"HSE06": 3.68, "DD-PBE0": 2.65, "r²SCAN": 3.49, "PBEsol": 0.74}, "axial_b_MHz": {"HSE06": -3.93, "DD-PBE0": -3.69, "r²SCAN": -3.14, "PBEsol": -2.95}, "principal_values_in_HSE06_MHz": [7.77, 7.46, -4.18], "axis_of_b_in_HSE06": "-0.44 0.44 0.78", "quadrupole_coupling_eQVzz/h_MHz": {"HSE06": -2.03, "DD-PBE0": -1.98, "r²SCAN": -1.84, "PBEsol": -1.8}, "η_in_HSE06": 0.44}, {"nucleus": "¹⁷O", "count": 1, "role": "the defect's own", "place_Å": "-0.46 0.46 -0.50", "from_the_nearest_atom_with_the_most_spin_Å": 2.73, "neighbours": "3 C at 1.59 to 1.61 Å and 1 Be at 1.64 Å", "spin_on_each_atom": {"HSE06": 0.006, "DD-PBE0": 0.006, "r²SCAN": 0.007, "PBEsol": 0.007}, "spin_in_its_sphere_in_HSE06": {"p": 0.005}, "isotropic_a_MHz": {"HSE06": 3.84, "DD-PBE0": 3.68, "r²SCAN": 1.45, "PBEsol": 2.92}, "core's_part_of_a_in_HSE06_MHz": 0.98, "axial_b_MHz": {"HSE06": -1.3, "DD-PBE0": -1.28, "r²SCAN": -1.35, "PBEsol": -1.26}, "principal_values_in_HSE06_MHz": [5.37, 4.9, 1.25], "axis_of_b_in_HSE06": "-0.57 0.57 0.59", "quadrupole_coupling_eQVzz/h_MHz": {"HSE06": 8.26, "DD-PBE0": 8.24, "r²SCAN": 8.3, "PBEsol": 8.0}, "η_in_HSE06": 0.03}, {"nucleus": "¹³C", "count": 1, "role": "the one with the most spin in HSE06", "place_Å": "1.47 -1.47 -0.50", "neighbours": "3 C at 1.50 to 1.51 Å and 1 Be at 1.75 Å", "spin_on_each_atom": {"HSE06": 0.32, "DD-PBE0": 0.293, "r²SCAN": 0.259, "PBEsol": 0.223}, "spin_in_its_sphere_in_HSE06": {"s": 0.017, "p": 0.214}, "isotropic_a_MHz": {"HSE06": 70.7, "DD-PBE0": 61.0, "r²SCAN": 67.2, "PBEsol": 40.0}, "core's_part_of_a_in_HSE06_MHz": -45.0, "axial_b_MHz": {"HSE06": 39.7, "DD-PBE0": 36.5, "r²SCAN": 33.0, "PBEsol": 27.4}, "principal_values_in_HSE06_MHz": [150, 31.2, 30.6], "axis_of_b_in_HSE06": "-0.56 0.56 0.61"}, {"nucleus": "¹³C", "count": 2, "place_Å": "-0.46 -1.47 1.40", "from_the_nearest_atom_with_the_most_spin_Å": 2.71, "neighbours": "3 C at 1.50 to 1.53 Å and 1 Be at 1.63 Å", "spin_on_each_atom": {"HSE06": 0.062, "DD-PBE0": 0.061, "r²SCAN": 0.058, "PBEsol": 0.056}, "spin_in_its_sphere_in_HSE06": {"s": 0.004, "p": 0.042}, "isotropic_a_MHz": {"HSE06": 16.9, "DD-PBE0": 14.9, "r²SCAN": 16.4, "PBEsol": 10.2}, "core's_part_of_a_in_HSE06_MHz": -8.74, "axial_b_MHz": {"HSE06": 8.37, "DD-PBE0": 8.26, "r²SCAN": 8.06, "PBEsol": 7.23}, "principal_values_in_HSE06_MHz": [33.6, 8.82, 8.15], "axis_of_b_in_HSE06": "-0.62 -0.31 0.72"}, {"nucleus": "¹³C", "count": 2, "place_Å": "1.39 -3.18 -2.21", "from_the_nearest_atom_with_the_most_spin_Å": 2.42, "neighbours": "4 C at 1.53 to 1.56 Å", "spin_on_each_atom": {"HSE06": 0.036, "DD-PBE0": 0.035, "r²SCAN": 0.033, "PBEsol": 0.03}, "spin_in_its_sphere_in_HSE06": {"s": 0.003, "p": 0.026}, "isotropic_a_MHz": {"HSE06": 15.9, "DD-PBE0": 14.3, "r²SCAN": 15.9, "PBEsol": 10.7}, "core's_part_of_a_in_HSE06_MHz": -5.4, "axial_b_MHz": {"HSE06": 5.27, "DD-PBE0": 5.04, "r²SCAN": 4.92, "PBEsol": 4.25}, "principal_values_in_HSE06_MHz": [26.5, 10.7, 10.6], "axis_of_b_in_HSE06": "-0.48 0.61 0.63"}, {"nucleus": "¹³C", "count": 1, "place_Å": "3.18 -3.18 -0.42", "from_the_nearest_atom_with_the_most_spin_Å": 2.42, "neighbours": "4 C at 1.53 to 1.55 Å", "spin_on_each_atom": {"HSE06": 0.035, "DD-PBE0": 0.034, "r²SCAN": 0.033, "PBEsol": 0.029}, "spin_in_its_sphere_in_HSE06": {"s": 0.003, "p": 0.026}, "isotropic_a_MHz": {"HSE06": 15.7, "DD-PBE0": 14.2, "r²SCAN": 16.1, "PBEsol": 10.6}, "core's_part_of_a_in_HSE06_MHz": -5.3, "axial_b_MHz": {"HSE06": 5.02, "DD-PBE0": 4.83, "r²SCAN": 4.76, "PBEsol": 4.12}, "principal_values_in_HSE06_MHz": [25.8, 10.9, 10.5], "axis_of_b_in_HSE06": "-0.59 0.59 0.55"}, {"nucleus": "¹³C", "count": 2, "place_Å": "0.51 1.29 2.26", "from_the_nearest_atom_with_the_most_spin_Å": 4.02, "neighbours": "4 C at 1.53 to 1.55 Å", "spin_on_each_atom": {"HSE06": 0.023, "DD-PBE0": 0.024, "r²SCAN": 0.023, "PBEsol": 0.023}, "spin_in_its_sphere_in_HSE06": {"s": 0.001, "p": 0.016}, "isotropic_a_MHz": {"HSE06": 6.85, "DD-PBE0": 6.4, "r²SCAN": 7.36, "PBEsol": 5.18}, "core's_part_of_a_in_HSE06_MHz": -3.39, "axial_b_MHz": {"HSE06": 3.55, "DD-PBE0": 3.58, "r²SCAN": 3.64, "PBEsol": 3.38}, "principal_values_in_HSE06_MHz": [14.0, 3.37, 3.22], "axis_of_b_in_HSE06": "-0.41 0.59 0.70"}, {"nucleus": "¹³C", "count": 1, "place_Å": "2.28 -2.28 0.47", "from_the_nearest_atom_with_the_most_spin_Å": 1.5, "neighbours": "4 C at 1.50 to 1.55 Å", "spin_on_each_atom": {"HSE06": 0.005, "DD-PBE0": 0.007, "r²SCAN": 0.005, "PBEsol": 0.01}, "spin_in_its_sphere_in_HSE06": {"s": -0.001, "p": 0.001}, "isotropic_a_MHz": {"HSE06": -10.9, "DD-PBE0": -9.43, "r²SCAN": -8.79, "PBEsol": -5.91}, "core's_part_of_a_in_HSE06_MHz": -0.53, "axial_b_MHz": {"HSE06": 2.14, "DD-PBE0": 2.13, "r²SCAN": 2.08, "PBEsol": 1.99}, "principal_values_in_HSE06_MHz": [-13.6, -12.6, -6.66], "axis_of_b_in_HSE06": "-0.66 0.66 0.36"}], "agreement_between_methods": {"about": "Each is against HSE06. The overlap is 1 − Σ|s − s′|/Σ(|s| + |s′|) over all atoms, and is 1 where their spins are the same. The counts and the mean are over the shells above that have a principal value of 5 MHz or more in HSE06, and the mean is of the changes' sizes, in the principal value whose axis lies nearest to that of HSE06's largest.", "DD-PBE0": {"overlap_of_the_atoms'_spins": 0.96, "shells_with_the_same_sign_of_a": "8 of 8", "same_strongest_shell": true, "mean_change_in_the_largest_principal_value_percent": 8}, "r²SCAN": {"overlap_of_the_atoms'_spins": 0.9, "shells_with_the_same_sign_of_a": "8 of 8", "same_strongest_shell": true, "mean_change_in_the_largest_principal_value_percent": 12}, "PBEsol": {"overlap_of_the_atoms'_spins": 0.85, "shells_with_the_same_sign_of_a": "8 of 8", "same_strongest_shell": true, "mean_change_in_the_largest_principal_value_percent": 30}}, "host_crystal": {"space_group": "Fd-3m", "primitive_cell_Å": ["0.0000 1.7799 -1.7799", "-1.7799 -1.7799 0.0000", "0.0000 1.7799 1.7799"], "supercell_matrix": [[-3, 0, 3], [-3, 0, -3], [-3, -6, -3]], "nearest_image_Å": 10.7}, "run_times": ["a rough start in PBEsol or PBEsol+U, an HSE06 relaxation, and the couplings in HSE06 and then in the three other methods, in VASP (216 atoms): 7,305 s on 16 vCPUs (AMD EPYC)."]}